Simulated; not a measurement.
{"formula": "CaTiWO6", "space_group": "P-31c", "property": "infrared spectrum", "method": {"name": "r²SCAN, from the harmonic vibrations at Γ and the Born charges", "program": "dft", "known_error": "In our tests of r²SCAN on 200 measured infrared and Raman lines of 41 crystals, half of the frequencies were within 1.6% and nine in ten within 7%, soft ones worst, but no intensity was compared with a measurement."}, "notes": ["By symmetry, the optical modes are 3A1g + 8Eg, seen in Raman spectra alone; 5A2u + 9Eu, seen in infrared spectra alone; and 4A1u + 5A2g, seen in neither.", "Only a few kinds of bond are examined in naming a mode's motion, so it may also stretch others.", "The lines are at their harmonic, transverse frequencies, and a negative one is imaginary. Stability away from Γ wasn't calculated. Intensities are areas, averaged over directions and for a mole of the formula as it's written. A relative one has the largest as 100, and is null where symmetry forbids the line. Brackets give the direction of the field that is absorbed. Only the main shares of the kinetic energy are given.", "The values leave out spin–orbit coupling.", "The remaining notes are on the crystal's structure and ground state.", "In a wide-gap oxide of Ti, V, Nb, Ta, Mo or W, the gap in r²SCAN is typically 0 to 15% below the measured edge of absorption, by our tests."], "caution": "Some of these results are doubtful; see the notes after them.", "structure": {"cell": {"a": 5.125, "c": 9.985}, "sites": [["Ca", "2b", 0, 0, 0], ["Ti", "2c", "1/3", "2/3", 0.25], ["W", "2d", "2/3", "1/3", 0.25], ["O", "12i", 0.0057, 0.3752, 0.6435]], "relaxed_in": "r²SCAN", "starting_structure": "a calculated one from the Alexandria database"}, "values": {"infrared_active_lines": 14, "strongest_line_cm-1": null, "as_calculated_for_the_unstable_structure": {"strongest_line_cm-1": 235, "its_intensity_km_per_mol": 5569, "total_intensity_km_per_mol": 12368, "highest_polar_longitudinal_frequency_cm-1": 765, "lines": [{"frequency_cm-1": -115, "symmetry": "A2u (∥ c)", "relative_intensity": 0, "raman_active": false, "kinetic_energy": "Ti 60%, W 34%"}, {"frequency_cm-1": -112, "symmetry": "A2g", "relative_intensity": null, "raman_active": false, "kinetic_energy": "Ti 50%, W 48%"}, {"frequency_cm-1": 70, "symmetry": "Eg", "relative_intensity": null, "raman_active": true, "kinetic_energy": "W 58%, O 27%"}, {"frequency_cm-1": 106, "symmetry": "A2g", "relative_intensity": null, "raman_active": false, "kinetic_energy": "W 40%, O 32%, Ti 28%"}, {"frequency_cm-1": 162, "symmetry": "Eu (⊥ c)", "relative_intensity": 4, "raman_active": false, "kinetic_energy": "Ca 86%"}, {"frequency_cm-1": 186, "symmetry": "A2u (∥ c)", "relative_intensity": 5, "raman_active": false, "kinetic_energy": "Ca 57%, O 42%"}, {"frequency_cm-1": 186, "symmetry": "Eu (⊥ c)", "relative_intensity": 4, "raman_active": false, "kinetic_energy": "Ca 69%, O 23%"}, {"frequency_cm-1": 192, "symmetry": "Eu (⊥ c)", "relative_intensity": 19, "raman_active": false, "kinetic_energy": "O 78%, Ca 22%"}, {"frequency_cm-1": 216, "symmetry": "Eg", "relative_intensity": null, "raman_active": true, "kinetic_energy": "O 95%"}, {"frequency_cm-1": 235, "symmetry": "Eu (⊥ c)", "relative_intensity": 100, "raman_active": false, "kinetic_energy": "O 65%, W 16%"}, {"frequency_cm-1": 240, "symmetry": "Eg", "relative_intensity": null, "raman_active": true, "kinetic_energy": "O 78%"}, {"frequency_cm-1": 273, "symmetry": "A1u", "relative_intensity": null, "raman_active": false, "kinetic_energy": "Ca 89%"}, {"frequency_cm-1": 279, "symmetry": "A2g", "relative_intensity": null, "raman_active": false, "kinetic_energy": "O 91%"}, {"frequency_cm-1": 282, "symmetry": "A2u (∥ c)", "relative_intensity": 2, "raman_active": false, "kinetic_energy": "O 57%, Ca 32%"}, {"frequency_cm-1": 292, "symmetry": "A1u", "relative_intensity": null, "raman_active": false, "kinetic_energy": "O 91%"}, {"frequency_cm-1": 314, "symmetry": "A1g", "relative_intensity": null, "raman_active": true, "kinetic_energy": "O 100%"}, {"frequency_cm-1": 340, "symmetry": "Eg", "relative_intensity": null, "raman_active": true, "kinetic_energy": "Ti 71%, W 19%"}, {"frequency_cm-1": 342, "symmetry": "Eu (⊥ c)", "relative_intensity": 15, "raman_active": false, "kinetic_energy": "Ti 70%, W 18%"}, {"frequency_cm-1": 411, "symmetry": "Eu (⊥ c)", "relative_intensity": 39, "raman_active": false, "kinetic_energy": "O 96%"}, {"frequency_cm-1": 429, "symmetry": "Eg", "relative_intensity": null, "raman_active": true, "kinetic_energy": "O 97%"}, {"frequency_cm-1": 464, "symmetry": "A2u (∥ c)", "relative_intensity": 2, "raman_active": false, "kinetic_energy": "O 94%", "motion": "stretches Ti–O"}, {"frequency_cm-1": 464, "symmetry": "Eg", "relative_intensity": null, "raman_active": true, "kinetic_energy": "O 100%", "motion": "stretches Ti–O"}, {"frequency_cm-1": 465, "symmetry": "Eu (⊥ c)", "relative_intensity": 5, "raman_active": false, "kinetic_energy": "O 100%", "motion": "stretches Ti–O"}, {"frequency_cm-1": 466, "symmetry": "A2g", "relative_intensity": null, "raman_active": false, "kinetic_energy": "O 98%", "motion": "stretches Ti–O"}, {"frequency_cm-1": 580, "symmetry": "Eu (⊥ c)", "relative_intensity": 5, "raman_active": false, "kinetic_energy": "O 98%", "motion": "stretches W–O"}, {"frequency_cm-1": 586, "symmetry": "Eg", "relative_intensity": null, "raman_active": true, "kinetic_energy": "O 98%", "motion": "stretches W–O"}, {"frequency_cm-1": 598, "symmetry": "A2u (∥ c)", "relative_intensity": 20, "raman_active": false, "kinetic_energy": "O 75%, Ti 16%", "motion": "stretches W–O"}, {"frequency_cm-1": 657, "symmetry": "Eu (⊥ c)", "relative_intensity": 3, "raman_active": false, "kinetic_energy": "O 95%", "motion": "stretches W–O"}, {"frequency_cm-1": 667, "symmetry": "Eg", "relative_intensity": null, "raman_active": true, "kinetic_energy": "O 94%", "motion": "stretches W–O"}, {"frequency_cm-1": 671, "symmetry": "A1g", "relative_intensity": null, "raman_active": true, "kinetic_energy": "O 100%", "motion": "stretches Ti–O"}, {"frequency_cm-1": 674, "symmetry": "A1u", "relative_intensity": null, "raman_active": false, "kinetic_energy": "O 99%", "motion": "stretches Ti–O"}, {"frequency_cm-1": 725, "symmetry": "A2g", "relative_intensity": null, "raman_active": false, "kinetic_energy": "O 77%", "motion": "stretches W–O"}, {"frequency_cm-1": 803, "symmetry": "A1g", "relative_intensity": null, "raman_active": true, "kinetic_energy": "O 100%", "motion": "stretches W–O"}, {"frequency_cm-1": 804, "symmetry": "A1u", "relative_intensity": null, "raman_active": false, "kinetic_energy": "O 100%", "motion": "stretches W–O"}]}}, "ground_state": {"method": "r²SCAN", "program": "dft", "energy_above_hull_meV_per_atom": 52, "magnetic_order": "none"}, "notes_on_the_results": {"notes": ["No line or strength counts as a value, since the structure is unstable.", "The Born charges, as means over directions and each element's atoms, are 2.82 for Ca, 5.18 for Ti, 7.13 for W and −2.52 for O. A line's dipole needn't follow from the mean Born charges, since their principal values run from 2.29 to 6.62 for Ti, from 4.14 to 8.62 for W and from −4.30 to −0.99 for O.", "An imaginary frequency means that in r²SCAN the crystal would distort along that vibration. Moving the atoms along the vibration at 115i cm⁻¹ would lower the space group to P31c."]}, "run_times": {"this_property": ["r²SCAN DFPT Γ-point phonons, permittivity and Born charges with their ground state (18 atoms, 48 k-points, further k-points of its own for the field's response): 42 s on 16 vCPUs (Intel Xeon)."]}}